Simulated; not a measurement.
{"formula": "Y4C7", "space_group": "P2_1/c", "property": "effective masses", "method": {"name": "HSE06 with spin–orbit coupling and without phonons, as the bare bands' conductivity masses, averaged over each edge's carriers at 300 K", "program": "dft"}, "notes": ["Coordinates of k are in the reciprocal axes of the conventional cell."], "caution": "Some of these results are doubtful; see the notes after them.", "values": {"electron_mass_mₑ": 0.25, "electron_mass_in_the_lightest_direction_mₑ": 0.11, "electron_mass_in_the_heaviest_direction_mₑ": 2.0, "electron_density_of_states_mass_mₑ": 0.42, "effective_density_of_conduction_states_at_300_K_per_cm3": 6.8e+18, "hole_mass_mₑ": 0.39, "hole_mass_in_the_lightest_direction_mₑ": 0.24, "hole_mass_in_the_heaviest_direction_mₑ": 2.3, "hole_density_of_states_mass_mₑ": 0.6, "effective_density_of_valence_states_at_300_K_per_cm3": 1.2e+19}, "structure": {"cell": {"a": 3.713, "b": 13.709, "c": 6.472, "beta": 104.62}, "sites": [["Y", "4e", 0.0544, 0.1632, 0.1604], ["Y", "4e", 0.3676, 0.0553, 0.7397], ["C", "2a", 0, 0, 0], ["C", "4e", 0.2665, 0.6048, 0.0495], ["C", "4e", 0.3803, 0.6964, 0.0472], ["C", "4e", 0.4676, 0.2162, 0.9239]], "relaxed_in": "r²SCAN", "starting_structure": "a calculated one from the Materials Project"}, "ground_state": {"method": "r²SCAN", "program": "dft", "energy_above_hull_meV_per_atom": 0, "magnetic_order": "none"}, "notes_on_the_results": {"notes": ["Electrons at 300 K, from the DFT code's levels in HSE06, with spin–orbit coupling. The sums are on a k-mesh of 12,240 points, which is filled where there are carriers. HSE06's levels were found at 211 distinct points, and give a gap of 0.31 eV. The electrons lie in one valley at the zone-boundary point k = (0.5, 0, 0).", "Over all their valleys, the conductivity mass is 0.11 mₑ along b, 0.36 at 31° from the normal to the bc plane and 1.96 at 31° from c, with a harmonic mean of 0.25. The density-of-states mass is 0.42 mₑ, and so the complexity factor is 2.2, which is that mass over the conductivity mass's harmonic mean in all three directions, both unrounded, to the power 3/2. Among the calculated states within 0.1 eV of the edge, the next band lies at least 1.23 eV higher at the same wavevector.", "Holes at 300 K, from the DFT code's levels in HSE06, with spin–orbit coupling. The sums are on a k-mesh of 12,672 points, which is filled where there are carriers. HSE06's levels were found at 271 distinct points, and give a gap of 0.31 eV. The holes lie in one valley at Γ.", "Over all their valleys, the conductivity mass is 0.24 mₑ at 37° from the normal to the bc plane, 0.32 along b and 2.27 at 37° from c, with a harmonic mean of 0.39. The density-of-states mass is 0.60 mₑ, and so the complexity factor is 1.9, which is that mass over the conductivity mass's harmonic mean in all three directions, both unrounded, to the power 3/2. Among the calculated states within 0.1 eV of the edge, the next band lies at least 0.20 eV lower at the same wavevector.", "The remaining notes are on the crystal's structure and ground state.", "The ground state's bands, in r²SCAN, touch or overlap only slightly, and that functional can close a real gap."], "on_the_method": {"known_error": "We have no test on so narrow a gap, and in our tests on 15 crystals without moments and with gaps over 1 eV, HSE06's electron masses were typically 10% from the measured ones, while holes' are less sure."}}, "run_times": {"this_property": ["HSE06 single point with band energies, 2 runs (22 atoms, 56 k-points): 3.1 min (bands at 1 k-point) and 3.2 min (bands at 5 k-points) on 16 vCPUs.", "r²SCAN single point with band energies, 2 runs (22 atoms, 24 k-points, bands at 78 k-points): 7 s each on 16 vCPUs (AMD EPYC).", "HSE06+SOC single point with band energies, 62 runs (22 atoms, 24 k-points): from 6.0 min (bands at 6 k-points) to 23 min (bands at 9 k-points) on 32 vCPUs, summing to 14 h.", "Together these used 457 vCPU-hours."]}}